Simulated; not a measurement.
{"material": "Fm-3m Ni(111) on R-3m PtCoO₂(0001)", "family": "joints between two conductors", "design": {"substrate": "PtCoO2", "film": "Ni", "fit": 1}, "method": "One abrupt interface between two stoichiometric slabs in vacuum, at 0 K, with the film strained to the substrate. Indices are on the axes of each space group's standard setting. Each crystal was relaxed beforehand in r²SCAN+rVV10 in VASP. The learned potential PET-MAD ranked its faces and endings, and with D3 chose the arrangement, and but for magnetic metals and some other magnets set the film's thinning and inner displacements and each slab's far face, which DFT holds as they are. r²SCAN+rVV10 in our DFT code (PAW, 480 eV, dipole correction) relaxed up to 6 Å on each side of the interface, and the same atoms of each slab alone, for up to three pairs of endings. The values are those of the pair with the highest work of separation less the cost of its two cuts, which is the potential's less what the bare slabs gain in DFT.", "check_against_measurements": {"summary": "The works were compared with published values for 30 pairs. The 6 pairs of solid elements, whose values rest on estimated surface energies, were 0.27 J/m² off (root mean square), but the 24 of a metal on a carbide, nitride or boride, mostly measured as liquid drops and then raised by 28% (the median by which the solid metals' calculated surface energies exceed their liquids' measured surface tensions), were 1.3 J/m² too high on average, and their differences hardly beat predicting none (1.15 against 1.26 J/m²). The work functions of 41 faces, nearly all of elements, were 0.31 eV off, and 0.11 eV too low on average. Works between other compounds, and the distance, are unchecked. About a fifth of the library was added after this comparison: most of its magnets, ordered alloys and semimetals, every crystal of over 24 atoms, and those with Pr, Nd or a noble gas.", "properties": {"work of separation": {"bar": "missed, with an error in a change of 1.18 J/m², against a bar of 0.45 and 1.44 for predicting no change", "least_change_taken_as_resolved": "1.45 J/m²"}, "contact potential": {"bar": "missed, with an error in a change of 0.41 eV, against a bar of 0.30 and 0.82 for predicting no change", "least_change_taken_as_resolved": "0.45 eV"}}}, "warnings": ["Nothing tests how far the two crystals would react in time, or whether this interface could be grown. Other faces, endings or oxygen contents can give very different values."], "substrate": {"formula": "PtCoO2", "space_group": "R-3m", "lattice_lengths_A": [2.815, 2.815, 17.819], "face": "(0001)", "cells_in_the_ending": 1, "outer_planes_before_relaxing": "Pt, O at 2.0 Å, Co at 3.0 Å", "on_the_relaxed_bare_face": "each element's outermost atom lies at a depth of 0.0 Å for Pt, 2.0 Å for O and 3.0 Å for Co", "bare_work_function_eV": 5.24}, "film": {"formula": "Ni", "space_group": "Fm-3m", "lattice_lengths_A": [3.469, 3.469, 3.469], "face": "(111)", "cells_in_the_ending": 1, "outer_planes_before_relaxing": "Ni, Ni at 2.0 Å", "note": "The lattice lengths are the unstrained crystal's, and the bare levels the strained film's.", "bare_work_function_eV": 5.01}, "fit": "4 cells of Ni(111) on 3 of PtCoO₂(0001), with [1-10] along [10-10], in 20.6 Å² and 48 atoms; the film is strained by −0.6% and −0.6% in the plane and +0.7% along its normal", "values": {"work_of_separation_J_per_m2": 5.53, "shortest_distance_across_A": 2.36, "contact_potential_eV": -0.23}, "standard_errors": {}, "definitions": {"work_of_separation_J_per_m2": "The energy to part the interface into two relaxed slabs, with the film still strained.", "shortest_distance_across_A": "The shortest distance between an atom of the substrate and one of the film.", "contact_potential_eV": "The film's work function less the substrate's, on the bare faces that join."}, "search": ["the learned potential PET-MAD, with D3's dispersion, relaxed 32 placings of 2 pairs of endings, and has a work of separation of 5.51 J/m² for this one", "PtCoO₂ ends, before relaxing and in one cell of its face, in Pt, O at 2.0 Å, Co at 3.0 Å", "in the search, ferromagnetic Ni kept its bulk's structure throughout"], "other_endings": [], "bonding": "shortest distance across 2.36 Å (Ni–Pt, the film's atom first); contacts within 1.17 times their covalent radii and 0.7 Å of both atoms' shortest: Ni–Pt 34.0 per nm² at 2.36–2.58 Å", "structure": {"cell_A": [[0.0, 4.876, 0.0], [-4.223, -2.438, 0.0], [0.0, 0.0, 35.84]], "symbols": "O Co O Pt O Co O Pt O Co O Pt O Co O Pt O Co O Pt O Co O Pt Ni Ni Ni Ni Ni Ni Ni Ni Ni Ni Ni Ni Ni Ni Ni Ni Ni Ni Ni Ni Ni Ni Ni Ni", "substrate_atoms": 24, "positions_from_the_learned_potential_A": [[-1.41, 0.81, 6.84], [-2.81, 1.62, 7.71], [-4.22, 2.44, 8.71], [-0.0, 4.88, 10.68], [-0.0, 0.0, 12.68], [-1.41, 0.82, 13.64], [-2.82, 1.63, 14.61], [-2.82, 1.63, 16.73], [-2.81, 3.25, 6.84], [-4.22, -0.81, 7.71], [-1.41, 2.44, 8.71], [-1.41, 2.44, 10.68], [-1.41, 2.44, 12.68], [-2.82, -1.62, 13.64], [-0.0, 1.63, 14.61], [-0.0, 1.62, 16.74], [-4.22, 0.81, 6.84], [-1.41, 4.06, 7.71], [-2.81, -0.0, 8.71], [-2.82, -0.0, 10.68], [-2.81, 0.0, 12.68], [-4.22, 0.81, 13.64], [-1.41, -0.81, 14.56], [-1.41, 4.06, 16.62], [-2.15, 2.87, 29.0], [-2.86, -0.78, 26.98], [-3.56, -2.0, 24.97], [-2.15, 2.87, 22.95], [-2.86, -0.78, 20.93], [-3.56, -2.0, 18.92], [-2.15, 0.44, 29.0], [-2.86, 1.66, 26.98], [-3.56, 0.44, 24.97], [-2.15, 0.44, 22.95], [-2.86, 1.66, 20.93], [-3.56, 0.44, 18.92], [-0.04, 4.09, 29.0], [-0.75, 0.44, 26.98], [-1.45, -0.78, 24.97], [-0.04, 4.09, 22.95], [-0.75, 0.44, 20.93], [-1.45, -0.78, 18.92], [-0.04, 1.66, 29.0], [-0.75, 2.87, 26.98], [-1.45, 1.66, 24.97], [-0.04, 1.66, 22.95], [-0.75, 2.87, 20.93], [-1.45, 1.66, 18.92]], "relaxed_positions_A": [[-1.41, 0.81, 6.84], [-2.81, 1.62, 7.71], [-4.22, 2.44, 8.71], [-0.0, 4.88, 10.68], [-0.0, -0.0, 12.68], [-1.41, 0.81, 13.65], [-2.82, 1.63, 14.61], [-2.83, 1.63, 16.74], [-2.81, 3.25, 6.84], [-4.22, -0.81, 7.71], [-1.41, 2.44, 8.71], [-1.41, 2.44, 10.68], [-1.41, 2.44, 12.68], [-2.82, -1.63, 13.65], [-0.0, 1.63, 14.61], [-0.02, 1.63, 16.73], [-4.22, 0.81, 6.84], [-1.41, 4.06, 7.71], [-2.81, -0.0, 8.71], [-2.82, -0.0, 10.68], [-2.82, -0.0, 12.68], [-4.23, 0.81, 13.65], [-1.41, -0.81, 14.59], [-1.42, 4.06, 16.7], [-2.14, 2.89, 28.98], [-2.85, -0.77, 26.97], [-3.55, -1.99, 24.95], [-2.15, 2.88, 22.93], [-2.87, -0.79, 20.94], [-3.55, -2.02, 18.87], [-2.14, 0.45, 28.98], [-2.85, 1.67, 26.97], [-3.55, 0.45, 24.95], [-2.15, 0.44, 22.93], [-2.86, 1.65, 20.9], [-3.55, 0.44, 18.87], [-0.03, 4.11, 28.98], [-0.74, 0.45, 26.97], [-1.44, -0.77, 24.95], [-0.04, 4.1, 22.93], [-0.74, 0.45, 20.94], [-1.45, -0.78, 19.06], [-0.03, 1.67, 28.98], [-0.74, 2.89, 26.97], [-1.44, 1.67, 24.95], [-0.04, 1.66, 22.95], [-0.74, 2.86, 20.94], [-1.45, 1.65, 18.87]], "largest_force_eV_per_A": 0.051}, "run_times": ["structure search with the learned potential PET-MAD and D3 (48 atoms): 96 s on 16 vCPUs (AMD EPYC).", "r²SCAN+rVV10 relaxation of a slab in our DFT code, 3 runs (24 to 48 atoms): 33 to 600 s each on 16 vCPUs (AMD EPYC, Intel Xeon).", "r²SCAN+rVV10 single point of a slab in our DFT code, 3 runs (24 to 48 atoms): 55 to 883 s each on 16 vCPUs (Intel Xeon)."]}